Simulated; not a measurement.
{"formula": "WMoCr14", "space_group": "P4/mmm", "property": "magnetocrystalline anisotropy and orbital moments", "method": {"name": "r²SCAN with spin–orbit coupling, in the projected form, by second variation, summed by tetrahedra, without the spins' canting", "program": "dft", "known_error": "On 20 ferromagnetic metals in our tests, given their measured structures and orders, it had the measured easy direction for 16 and the anisotropy constant within a factor of two for 10, but another order can reverse its sign. r²SCAN has no unique form for spins that can tilt. On 60 random magnets with small cells, in the DFT code but with smearing, older PAW data and coarser k-meshes, the spin–orbit part in its multicollinear form, which we trust less, differed from the projected form's by a median of 21%, and had the other sign for 6."}, "notes": ["With so heavy an element, second variation can be a third off a self-consistent result.", "The anisotropy is for 0 K, and includes the dipolar energy. We haven't tested the orbital moments against measurements.", "The remaining notes are on the crystal's structure and ground state.", "r²SCAN puts the magnetic metals Cr, Fe and Co too low in energy beside many of their compounds, so one that has been made can seem unstable, most of all where that element is among its competing phases.", "The magnetic orders were compared without spin–orbit coupling, which is strong on W, and can change which is lowest.", "r²SCAN can give a metal moments that are too large, or that the real one lacks, and can choose the wrong order.", "r²SCAN's large moments on Cr made several metals' volumes over 5% too large in our tests."], "values": {"anisotropy_constant_MJ_per_m3": -0.12, "anisotropy_energy_meV_per_magnetic_atom": -0.012, "easy_plane_at_right_angles_to": "c", "direction_is_clear_of_the_k_point_error": true, "orbital_moments_μB": {"spins along c": {"W": -0.022, "Mo": -0.005, "Cr1": -0.009, "Cr2": -0.008, "Cr3": -0.012, "Cr4": -0.013, "Cr5": -0.014}, "spins along a": {"W": -0.024, "Mo": -0.007, "Cr1": -0.011, "Cr2": -0.008, "Cr3": -0.011, "Cr4": -0.011, "Cr5": -0.014}}}, "structure": {"cell": {"a": 5.96, "c": 5.958}, "sites": [["W", "1a", 0, 0, 0], ["Mo", "1c", 0.5, 0.5, 0], ["Cr", "1b", 0, 0, 0.5], ["Cr", "1d", 0.5, 0.5, 0.5], ["Cr", "2e", 0, 0.5, 0.5], ["Cr", "2f", 0, 0.5, 0], ["Cr", "8r", 0.2501, 0.2501, 0.2514]], "relaxed_in": "r²SCAN", "starting_structure": "a calculated one from the Alexandria database"}, "ground_state": {"method": "r²SCAN", "program": "dft", "energy_above_hull_meV_per_atom": 69, "magnetic_order": "ferrimagnetic"}, "notes_on_the_results": {"notes": ["In the calculated order, spins are opposed in all of the Cr2–Cr5 pairs at 2.58 Å and in all of the Cr1–Cr5 pairs at 2.58 Å. An element's sites are numbered as they come in the structure. The real crystal's pattern can be another.", "Spin–orbit coupling is added to the collinear state by second variation. In r²SCAN the spin moments within atomic spheres are W −0.85, Mo −1.05, Cr1 −2.53, Cr2 −2.55, Cr3 −2.46, Cr4 −2.62, Cr5 2.22 μB. The magnetic atoms are taken to be those of Cr1, Cr2, Cr3, Cr4 and Cr5.", "The spins lie in the plane at right angles to c. Along c they cost 0.0116 meV per magnetic atom more, so K = −0.123 MJ/m³, to within about 0.044 from the k-points and how they are summed.", "In meV per magnetic atom, the energy along a less that along c is made of −0.0158 from spin–orbit coupling in second variation with smearing, +0.0040 from removing the smearing and +0.0002 from the dipolar fields between the atoms (without a sample's shape). Half the change in each element's spin–orbit energy is W −0.0149, Mo +0.0016, Cr −0.0030. That splits what two elements cause together equally between them, and would add up to the first part if second order were exact.", "Orbital moments are means over a site's atoms, projected on orthogonalised (Löwdin) atomic orbitals, in second variation, and positive where parallel to the atom's spin.", "The dipolar part is summed over the spin density of the run without spin–orbit coupling. It leaves out each atom's field on itself, taking an atom to be all the points that lie nearest to it.", "In its projected form, r²SCAN sees the spin density only along the direction that is being tested, so a tilt of the spins away from that direction has no exchange field. Symmetry lets the spins cant when they lie along some of these directions. The projected form leaves out the energy of that canting, which can exceed the whole anisotropy, and reverse its sign.", "The finest k-mesh has 6,750 points. The directions' energies are summed on it by tetrahedra, which have no smearing but converge more slowly with the k-mesh. The density, the spin and orbital moments and the elements' shares have a Gaussian smearing of 0.1 eV. The PAW data and the cutoff, of 528 eV, are the defaults of the DFT code."]}, "run_times": {"this_property": ["r²SCAN single point (16 atoms, 250 k-points, spin-polarised): 23 s on 8 vCPUs (Intel Xeon).", "NumPy and SciPy, dipolar sum over the spin density: 6 s on 8 vCPUs (Intel Xeon).", "r²SCAN single point with force-theorem magnetic anisotropy, continued from the converged state, 2 runs (16 atoms, 250 k-points, spin-polarised): 5.1 min (2,000-point k-mesh for the non-self-consistent bands) and 15 min (6,750-point k-mesh for the non-self-consistent bands) on 8 vCPUs (Intel Xeon).", "Together these used 2.8 vCPU-hours."]}}